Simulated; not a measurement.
{"formula": "VRh4Pt4", "space_group": "I4/mmm", "property": "relaxed structure and formation energy", "method": {"name": "r²SCAN", "program": "dft", "known_error": "On alloys and other crystals with few anions or none in our tests, it missed measured formation enthalpies by 0.05 eV per atom and volumes by 1.5% on average. Its competing phases and elements may have used any of our builds. Put on one zero, their energies agreed within 0.13 meV per atom in nine of ten, but about one magnetic run in fifty ended in another state."}, "notes": ["A learned potential took the relaxation's first steps, and DFT finished it. No distortion of lower symmetry was looked for, except any that an order of spins or orbitals brings, so the crystal may be unstable against one.", "The values with spin–orbit coupling rest on a further run, with no atom moved. All the others leave it out.", "The hull is built from a list of measured and predicted phases of these elements, in the same method. Most of those were relaxed by a learned potential and then loosely by DFT, which in a few left the potential's cell as it was.", "In our tests the cohesive energies of 22 transition metals missed by 0.4 eV per atom on average, and a compound carries its elements' errors in proportion.", "The states at the Fermi level are averaged over about 0.1 eV.", "The formation energy is relative to bcc V, fcc Rh and fcc Pt.", "Our list of phases has no other structure of this formula, so none was compared."], "values": {"formation_energy_eV_per_atom": -0.308, "energy_above_hull_meV_per_atom": 0, "cohesive_energy_eV_per_atom": 5.77, "band_gap_eV": 0.0, "states_at_fermi_level_per_eV_per_atom": 0.76, "unenhanced_sommerfeld_coefficient_mJ_per_K2_per_mol_of_atoms": 1.79, "density_g_per_cm3": 16.08, "volume_Å3_per_atom": 14.26, "magnetic_order": "none", "formation_energy_with_spin_orbit_eV_per_atom": -0.303, "band_gap_with_spin_orbit_eV": 0.0, "states_at_fermi_level_with_spin_orbit_per_eV_per_atom": 0.76, "dimensions_of_bonding": 3, "is_polar": false, "nearest_neighbours_Å": {"Rh–Rh": 2.6, "V–Rh": 2.65, "V–Pt": 2.66}, "neighbours": {"V": "8 Rh at 2.65 Å and 4 Pt at 2.66 Å [cuboctahedron]", "Rh": "4 Rh (2 at 2.60 and 2 at 2.85 Å), 2 V at 2.65 Å and 6 Pt (4 at 2.68 and 2 at 2.80 Å) [cuboctahedron]", "Pt": "1 V at 2.66 Å, 6 Rh (4 at 2.68 and 2 at 2.80 Å) and 5 Pt (4 at 2.79 and 1 at 2.87 Å) [cuboctahedron]"}, "shortest_distances_of_other_pairs_Å": {"V–V": 3.82}, "lowest_mixture_of_other_formulas": [{"formula": "VRh4Pt3", "space_group": "I4/mmm", "share_of_atoms": 0.749, "formation_energy_eV_per_atom": -0.296, "structure_is_from": "Alexandria"}, {"formula": "VPt8", "space_group": "I4/mmm", "share_of_atoms": 0.158, "formation_energy_eV_per_atom": -0.294, "structure_is_from": "the Materials Project"}, {"formula": "Rh3Pt", "space_group": "I4/mmm", "share_of_atoms": 0.094, "formation_energy_eV_per_atom": -0.023, "structure_is_from": "the Materials Project"}], "energy_above_that_mixture_meV_per_atom": -38}, "structure": {"cell": {"a": 8.196, "c": 3.821}, "sites": [["V", "2a", 0, 0, 0], ["Rh", "8h", 0.3412, 0.3412, 0], ["Pt", "8i", 0.325, 0, 0]], "relaxed_in": "r²SCAN", "before_relaxation": {"source": "a calculated one, made by putting other elements into a structure from the Materials Project or the Crystallography Open Database and relaxing it with the learned potential PET-OMat", "space_group": "I4/mmm", "cell": {"a": 8.247, "c": 3.856}, "sites": [["V", "2a", 0, 0, 0], ["Rh", "8h", 0.3406, 0.3406, 0], ["Pt", "8i", 0.325, 0, 0]]}}, "notes_on_the_results": {"notes": ["The relaxed crystal is itself among the listed phases, one from our own calculations.", "No lower state came from starting with parallel or opposed spins."]}, "run_times": {"relaxation_and_ground_state": ["r²SCAN single point, 11 runs: from 10 s (9 atoms, 360 k-points, light settings) to 36 s (18 atoms, 160 k-points, spin-polarised, light settings) on 4 vCPUs (AMD EPYC), summing to 3.8 min.", "r²SCAN single point (18 atoms, 180 k-points, spin-polarised, light settings): 28 s on 16 vCPUs (AMD EPYC).", "r²SCAN relaxation (9 atoms, 320 k-points, 6 steps): 18 s on 4 vCPUs (AMD EPYC).", "r²SCAN relaxation (9 atoms, 648 k-points, 3 steps): 9 s on 16 vCPUs (AMD EPYC).", "r²SCAN single point with band energies (9 atoms, 360 k-points, bands at 159 k-points): 24 s on 4 vCPUs (AMD EPYC).", "r²SCAN single point with density of states (9 atoms, 192 k-points, 1,536-point k-mesh for the density of states): 19 s on 4 vCPUs (AMD EPYC).", "r²SCAN+SOC single point with density of states (9 atoms, 192 k-points, 1,536-point k-mesh for the density of states): 29 s on 16 vCPUs (AMD EPYC).", "Together these used 37 vCPU-minutes."]}}